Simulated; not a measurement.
{"formula": "Co4Sb3As", "space_group": "Pmm2", "property": "magnetic ground state among collinear orders", "method": {"name": "r²SCAN", "program": "dft", "known_error": "On metals of V to Ni other than oxides and halides in our tests, it told rightly whether a magnet has a net moment or is an antiferromagnet in 82 of 96, made strong magnets' net moments 14% too large on average, and gave moments to 13 of 22 that have no magnetic order. Its competing phases and elements may have used any of our builds. Put on one zero, their energies agreed within 0.13 meV per atom in nine of ten, but about one magnetic run in fifty ended in another state."}, "notes": ["The moments are spins alone, and a site's is that within a sphere whose radius is about 0.4 of its atom's shortest bond.", "A label such as Co1 counts that element's sites, in the structure's order.", "The values with spin–orbit coupling rest on a further run, with no atom moved and the spins started along c. All the others leave it out.", "r²SCAN puts the magnetic metals Cr, Fe and Co too low in energy beside many of their compounds, so one that has been made can seem unstable, most of all where that element is among its competing phases.", "Plain r²SCAN's moments in the antiferromagnetic metals that we tested were about right where the measured ones are large, but 1 to 2 μB too high where those are about 2 μB or less. Plain r²SCAN also gives moments, small or large, to many metals that have no magnetic order."], "caution": "Some of these results are doubtful; see the notes after them.", "values": {"magnetic_order": "antiferromagnetic", "kind_of_order_is_decided_in_this_method": true, "net_moment_μB_per_formula_unit": 0.0, "site_moments_μB": {"Co1": [0.97, -0.97]}, "with_spin_orbit": {"sizes_of_spin_moments_μB": {"Co": {"from": 0.0, "to": 0.97}}}, "without_it_on_the_same_k_points": {"sizes_of_spin_moments_μB": {"Co": {"from": 0.0, "to": 0.98}}}, "list_of_orders": [{"order": "the ground state's order (spins opposed in all of the Co1–Co1 pairs at 2.46 Å, all at 2.67 Å and all at 6.53 Å)", "energy_meV_per_magnetic_atom": -25}, {"order": "spins opposed in all of the Co1–Co1 pairs at 2.46 Å, all of the Co2–Co2 pairs at 2.52 Å, all of the Co1–Co1 pairs at 2.67 Å and all at 6.53 Å", "energy_meV_per_magnetic_atom": -24}, {"order": "spins opposed in all of the Co1–Co1 pairs at 2.46 Å, all of the Co2–Co2 pairs at 2.52 Å, all of the Co1–Co1 pairs at 2.67 Å and none at 6.53 Å (0.6 μB on Co)", "energy_meV_per_magnetic_atom": -21}, {"order": "no moments", "energy_meV_per_magnetic_atom": 0}]}, "structure": {"cell": {"a": 3.805, "b": 5.131, "c": 6.545}, "sites": [["Co", "2g", 0, 0.2599, 0], ["Co", "2h", 0.5, 0.2546, 0.477], ["Sb", "1a", 0, 0, 0.3252], ["Sb", "1b", 0, 0.5, 0.6538], ["Sb", "1c", 0.5, 0, 0.8219], ["As", "1d", 0.5, 0.5, 0.1589]], "relaxed_in": "r²SCAN", "starting_structure": "a calculated one from the Open Quantum Materials Database"}, "ground_state": {"method": "r²SCAN", "program": "dft", "energy_above_hull_meV_per_atom": 93}, "notes_on_the_results": {"notes": ["By their coarse meshes of k-points, the list's energies can be several meV off.", "Spins are opposed in all of the Co1–Co1 pairs at 2.46 Å and in all at 2.67 Å.", "This is the lowest state found from 34 collinear starts. The list's distances and energies, per magnetic atom, are from rougher runs with fewer k-points, on the structure relaxed from parallel spins. With the two compared states relaxed and with the full k-points, this state lies 30 meV per magnetic atom below the state without moments. The list leaves out further states, from −13.1 up. The atoms that count as magnetic here are half of the Co."]}}